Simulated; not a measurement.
{"formula": "Ba2NiRh2", "space_group": "Immm", "property": "electric field gradients and quadrupole couplings", "method": {"name": "r²SCAN", "program": "our DFT code", "known_error": "In our tests on 74 crystals, none a known magnet or with a U, 83 quadrupole couplings lay typically 10% from the measured ones, but small ones can be far off, and in four salts with nearly degenerate d orbitals Fe's Mössbauer splittings were mostly 1.6 to 3 times too large."}, "notes": ["The gradients are for atoms at rest. Vzz is the tensor's principal value of largest size. A coupling is the size of eQVzz/h, for the isotope's tabulated quadrupole moment Q (Stone, IAEA, INDC(NDS)-0833, 2021).", "The gradient at Ni is less sure than the known error says. In our repeats of gradients over 0.3 × 10²¹ V/m² that passed our other checks, our DFT code's and VASP's sizes differed by over a quarter at 17 of 48 sites of Ni and 12 of 44 of Ir, against 4% of all others.", "The gradients are those of the magnetic state, whose order, uneven filling of the orbitals or slight distortion can give a site a gradient or an asymmetry that the structure's symmetry forbids. Where it makes a site's atoms differ, the largest is given. An NQR line leaves out the hyperfine field of that order, which would split it."], "caution": "Some of these results are doubtful; see the notes after them.", "values": {"sites": {"Ba": {"Vzz_1e21_V_per_m2": -12.4, "asymmetry": 0.44, "Vzz_axis": "along c", "isotope": "137Ba", "quadrupole_coupling_size_MHz": 70.5, "highest_NQR_line_MHz": 36.4}, "Ni": {"Vzz_1e21_V_per_m2": 3.15, "asymmetry": 0.88, "isotope": "61Ni", "quadrupole_coupling_size_MHz": 12.4, "highest_NQR_line_MHz": 6.92}, "Rh": {"Vzz_1e21_V_per_m2": -0.83, "asymmetry": 0.59}}}, "structure": {"cell": {"a": 4.432, "b": 5.263, "c": 10.057}, "sites": [["Ba", "4i", 0, 0, 0.3094], ["Ni", "2b", 0, 0.5, 0.5], ["Rh", "4g", 0, 0.2467, 0]], "relaxed_in": "r²SCAN", "starting_structure": "a calculated one from the Alexandria database"}, "ground_state": {"method": "r²SCAN", "program": "our DFT code", "energy_above_hull_meV_per_atom": 76, "magnetic_order": "antiferromagnetic"}, "notes_on_the_results": {"notes": ["At Ni and Rh, a coarser mesh of k-points may change the gradient by up to a quarter, or by 0.04 × 10²¹ V/m² where it is small.", "Where the asymmetry is near 1, Vzz's sign and axis say little.", "The remaining notes are on the crystal's structure and ground state.", "DFT often gives a metal weak moments that the real one lacks, so this one's may not be real.", "The ground state leaves out spin–orbit coupling, which is strong on Rh, and can change or remove the moments, and with them the order and any gap."]}, "run_times": {"this_property": ["Our DFT code, r²SCAN single point with electric field gradients, 2 runs (10 atoms, spin-polarised): 53 s (810 k-points) and 2.9 min (1,728 k-points) on 16 vCPUs (AMD EPYC)."]}}